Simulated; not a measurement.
{"formula": "CsKVCl6", "space_group": "Cm", "property": "Bader charges", "method": {"name": "r²SCAN+U+rVV10 (U = 1 eV on V), with Bader's analysis of the density", "program": "our DFT code", "known_error": "In our tests on over 100 crystals, our DFT code's and VASP's mean charges of an element differed by 0.01 e in the median, and by about 0.3 e at most, in perchlorates, where our DFT code's match a calculation with all the electrons."}, "notes": ["A Bader charge is not an oxidation state: in a salt it's usually smaller, and in an alloy it also counts how the atoms share the space.", "Our own script averages the atoms' charges, and gives any maximum of the density on a bond between two like atoms of a non-metal or metalloid to those atoms.", "The remaining notes are on the crystal's structure and ground state.", "In our tests on five chlorides and bromides, the gap in r²SCAN with a U was up to 1.5 eV too narrow.", "r²SCAN+U+rVV10 can choose the wrong magnetic order, or give one to a crystal that really has none.", "A U can give moments to a compound with one d electron that really has none, as it does the metal SrVO₃, and VO₂, whose ions really pair.", "With a U, an order of the d orbitals can distort a crystal far more than it really does."], "caution": "The crystal's structure or ground state is in some doubt; see the notes after the results.", "structure": {"cell": {"a": 12.059, "b": 6.865, "c": 5.806, "beta": 90.19}, "sites": [["Cs", "2a", 0, 0, 0], ["K", "2a", 0.338, 0, 0.4927], ["V", "2a", 0.6685, 0, 0.2723], ["Cl", "2a", 0.5074, 0, 0.045], ["Cl", "2a", 0.8276, 0, 0.5012], ["Cl", "4b", 0.0904, 0.2625, 0.502], ["Cl", "4b", 0.2468, 0.2613, 0.0439]], "relaxed_in": "r²SCAN+U+rVV10 (U = 1 eV on V)", "starting_structure": "a calculated one from the Alexandria database"}, "values": {"mean_charges_e": {"Cs": 0.87, "K": 0.9, "V": 1.95, "Cl": -0.62}, "mean_basin_volumes_Å3": {"Cs": 33.4, "K": 22.8, "V": 8.3, "Cl": 29.3}}, "ground_state": {"method": "r²SCAN+U+rVV10", "program": "our DFT code", "energy_above_hull_meV_per_atom": 28, "magnetic_order": "ferromagnetic", "kind_of_order_is_decided_in_this_method": false}, "notes_on_the_results": {"notes": ["The remaining notes are on the crystal's structure and ground state.", "The crystal's relaxation moved far from the starting structure.", "The crystal's relaxation began in space group P312 with 9 atoms in the primitive cell, and didn't keep that symmetry.", "The magnetic order is undecided, since the lowest states are too close to rank with confidence.", "The gap depends on the order: in r²SCAN+U+rVV10 and on the same k-points, another state, with opposed spins and no net moment, has a gap that is 0.13 eV wider."]}, "run_times": {"this_property": ["Our DFT code, r²SCAN+U+rVV10 single point with Bader charges (9 atoms, 192 k-points, spin-polarised): 67 s on 16 vCPUs (Intel Xeon)."]}}